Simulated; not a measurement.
{"formula": "Mg6In3Al", "space_group": "P-3m1", "property": "electric field gradients and quadrupole couplings", "method": {"name": "r²SCAN", "program": "dft", "known_error": "In our tests on 74 crystals, 83 quadrupole couplings of various elements lay typically 10% from the measured ones, and within 25% four times in five, though small ones can be far off."}, "notes": ["The gradients are for atoms at rest. Vzz is the tensor's principal value of largest size. A coupling is the size of eQVzz/h, for the isotope's tabulated quadrupole moment Q (Stone, IAEA, INDC(NDS)-0833, 2021). A site's number counts its element's sites in the structure's order.", "Spin–orbit coupling is left out, which can move the gradients at and beside In. In our tests it moved some heavy elements' by next to nothing, and Bi's in Bi₂Se₃ by over half."], "structure": {"cell": {"a": 3.255, "c": 24.568}, "sites": [["Mg", "2d", "1/3", "2/3", 0.1008], ["Mg", "2d", "1/3", "2/3", 0.4066], ["Mg", "2d", "1/3", "2/3", 0.7954], ["In", "1a", 0, 0, 0], ["In", "2c", 0, 0, 0.3056], ["Al", "1b", 0, 0, 0.5]], "relaxed_in": "r²SCAN", "starting_structure": "a calculated one from the Alexandria database"}, "values": {"sites": {"Mg1": {"Vzz_1e21_V_per_m2": -0.21, "asymmetry": 0.0, "isotope": "25Mg", "quadrupole_coupling_size_MHz": 0.989, "highest_NQR_line_MHz": 0.297}, "Mg2": {"Vzz_1e21_V_per_m2": -0.45, "asymmetry": 0.0, "isotope": "25Mg", "quadrupole_coupling_size_MHz": 2.17, "highest_NQR_line_MHz": 0.652}, "Mg3": {"Vzz_1e21_V_per_m2": -0.16, "asymmetry": 0.0, "isotope": "25Mg", "quadrupole_coupling_size_MHz": 0.786, "highest_NQR_line_MHz": 0.236}, "In1": {"Vzz_1e21_V_per_m2": -10.8, "asymmetry": 0.0, "isotope": "115In", "quadrupole_coupling_size_MHz": 201, "highest_NQR_line_MHz": 33.5}, "In2": {"Vzz_1e21_V_per_m2": -10.2, "asymmetry": 0.0, "isotope": "115In", "quadrupole_coupling_size_MHz": 190, "highest_NQR_line_MHz": 31.7}, "Al": {"Vzz_1e21_V_per_m2": -1.87, "asymmetry": 0.0, "Vzz_axis": "along c", "isotope": "27Al", "quadrupole_coupling_size_MHz": 6.63, "highest_NQR_line_MHz": 1.99}}}, "ground_state": {"method": "r²SCAN", "program": "dft", "energy_above_hull_meV_per_atom": 94, "magnetic_order": "none"}, "notes_on_the_results": {"notes": ["By Löwdin's projections, Al's p orbital along the axis of Vzz holds 1.16 electrons, and the two across it 0.75 each on average. These counts move charge from anions to cations, so they compare only between sites with like neighbours, and to about 0.03 electron. In our tests such counts followed large changes of a gradient, but not always those of about 10%.", "At Mg1, Mg2, Mg3, In1 and In2, a coarser mesh of k-points may change the gradient by up to a quarter, or by 0.04 × 10²¹ V/m² where it is small."]}, "run_times": {"this_property": ["r²SCAN single point with electric field gradients, 2 runs (10 atoms): 9 s (882 k-points) and 14 s (2,500 k-points) on 16 vCPUs (AMD EPYC).", "r²SCAN single point (10 atoms, 450 k-points): 18 s on 4 vCPUs (AMD EPYC).", "Together these used 7.3 vCPU-minutes."]}}